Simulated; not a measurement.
{"formula": "Rb2CdU2Se6", "space_group": "C2/m", "property": "band gap", "method": {"name": "HSE06, without phonons or spin–orbit coupling", "program": "dft", "known_error": "We have no test on such magnets, and in our tests on four magnetic dioxides of actinides HSE06 missed the measured gap by 0.3 eV on average."}, "notes": ["The least direct gap is taken within one spin.", "HSE06's band edges were sought on its k-mesh, at points where the ground state's bands lie at or near their edges, and where its own levels pointed to a narrower gap. So a place that symmetry doesn't fix is usually taken from those bands, and is only rough.", "HSE06 with spin–orbit coupling isn't set up here for magnets.", "Spin–orbit coupling, which is left out, splits a partly filled f shell, and may change this gap markedly.", "Coordinates of k are in the reciprocal axes of the conventional cell.", "The remaining notes are on the crystal's structure and ground state.", "A partly filled 5f shell has several states in r²SCAN, and a calculation can end in one that is up to 0.1 eV per atom above the lowest, with another gap and another ranking of the magnetic orders.", "The ground state's moments on uranium are the spins alone, without the orbital moments that spin–orbit coupling brings. The real moments on uranium, and their order, may be quite different, or they may vanish.", "r²SCAN puts the filled 5f levels of uranium too high and the empty ones too low, which can close a gap, and then makes its magnetic order unreliable.", "The ground state's two gaps alone don't show whether spin–orbit coupling has inverted the bands.", "r²SCAN+rVV10 can give a metal moments that are too large, or that the real one lacks, and can choose the wrong order."], "caution": "Some of these results are doubtful; see the notes after them.", "structure": {"cell": {"a": 7.123, "b": 12.393, "c": 8.413, "beta": 105.8}, "sites": [["Rb", "4g", 0, 0.1621, 0], ["Cd", "2c", 0, 0, 0.5], ["U", "4h", 0, 0.3336, 0.5], ["Se", "4i", 0.276, 0, 0.3058], ["Se", "8j", 0.2339, 0.1708, 0.6958]], "relaxed_in": "r²SCAN+rVV10", "starting_structure": "a calculated one from the Alexandria database"}, "values": {"band_gap_eV": 2.22, "gap_type": "indirect", "valence_top_at": "zone-boundary point k = (0.5, 0.5, −0.5)", "conduction_bottom_at": "near k = (0.33, 1, −0.19)", "least_direct_gap_eV": 2.27, "least_direct_gap_at": "zone-boundary point k = (0, 1, 0)", "band_gap_with_spin_orbit_eV": null}, "ground_state": {"method": "r²SCAN+rVV10", "program": "dft", "energy_above_hull_meV_per_atom": 26, "band_gap_eV": 0.0, "band_gap_with_spin_orbit_eV": 0.1, "magnetic_order": "ferromagnetic", "kind_of_order_is_decided_in_this_method": false}, "notes_on_the_results": {"notes": ["Both edges belong to the majority spin.", "HSE06's state is the lower of two that were found with the d or f orbitals filled differently, by 54 meV per atom.", "The structure was relaxed as a metal's, since r²SCAN+rVV10 leaves it no gap.", "The remaining notes are on the crystal's structure and ground state.", "The magnetic order is undecided, since the lowest states are too close to rank with confidence."]}, "run_times": {"this_property": ["HSE06 single point with band energies (11 atoms, 48 k-points, bands at 6 k-points, spin-polarised): 13 min on 16 vCPUs (Intel Xeon).", "HSE06 single point with band energies (11 atoms, 48 k-points, bands at 6 k-points, spin-polarised): 57 min on 32 vCPUs (Intel Xeon).", "PBEsol+U single point, 2 runs (11 atoms, 8 k-points, spin-polarised): 23 to 61 s each on 4 vCPUs (Intel Xeon).", "PBEsol+U search for the lowest filling of the orbitals (11 atoms, 8 k-points, spin-polarised, light settings): 6.5 min on 4 vCPUs (Intel Xeon).", "Together these used 34 vCPU-hours."]}}